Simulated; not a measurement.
{"formula": "DyErO2Te", "space_group": "P2_1/m", "property": "refractive index and optical absorption", "method": {"name": "r²SCAN by independent particles, moved to HSE06's gap, without excitons, local fields, phonons or spin–orbit coupling", "program": "our DFT code", "known_error": "We have no test with 4f electrons held in the core, and in our tests on 54 other crystals with direct gaps over 1.2 eV, it missed the refractive index measured below the gap by 3% on average."}, "notes": ["The onsets share the error of HSE06's gap. In our tests on six semiconductors with 4f electrons in the core, HSE06's gap was narrower than the measured one, mostly an edge of absorption, by 0.35 eV on average and by up to 0.6.", "Coordinates of k are in the reciprocal axes of the conventional cell.", "The remaining notes are on the crystal's structure and ground state.", "Dy and Er are calculated as trivalent, with their 4f electrons held in the core, so those moments and levels are left out. Their PAW files are pslibrary's, regenerated with an added f projector that was set by agreement with VASP.", "The gap in r²SCAN is usually too narrow, but the 4f levels that are left out, above all Pr's and Tb's, can really lie inside a wide gap, and make the real one narrower still.", "With spin–orbit coupling a gap in r²SCAN is usually too narrow, so it needn't be nearer the real one than the gap without.", "The ground state's values with spin–orbit coupling are our DFT code's without it, plus the changes that VASP finds in r²SCAN, since our DFT code can't add it with our PAW files that hold 4f electrons in the core."], "caution": "Some of these results are doubtful; see the notes after them.", "values": {"refractive_index_at_long_wavelengths": 2.37, "electronic_permittivity": 5.62, "refractive_index_at_589_nm": 2.5, "refractive_index_at_589_nm_by_polarisation": {"perpendicular to the bc plane": 2.41, "along b": 2.48, "along c": 2.6}, "birefringence_at_long_wavelengths": 0.137, "birefringence_at_589_nm": 0.184, "abbe_number": 14, "onset_of_direct_absorption_at_1_per_μm_eV": 3.39, "onset_above_band_gap_eV": 0.78, "onset_of_direct_absorption_at_10_per_μm_eV": 4.03, "direct_absorption_at_589_nm_per_μm": 0, "efficiency_of_an_ideal_solar_cell_0.5_μm_thick_by_direct_absorption_percent": 1.4}, "structure": {"cell": {"a": 6.726, "b": 4.032, "c": 7.661, "beta": 106.57}, "sites": [["Dy", "2e", 0.1683, 0.25, 0.4217], ["Er", "2e", 0.1602, 0.25, 0.9115], ["O", "2e", 0.9816, 0.25, 0.6239], ["O", "2e", 0.9918, 0.25, 0.1196], ["Te", "2e", 0.5471, 0.25, 0.258]], "relaxed_in": "r²SCAN", "starting_structure": "a calculated one from the Alexandria database"}, "ground_state": {"method": "r²SCAN", "program": "our DFT code", "energy_above_hull_meV_per_atom": 0, "magnetic_order_without_4f_moments": "none"}, "notes_on_the_results": {"notes": ["Every transition is moved up by 0.31 eV, which makes the least direct gap 3.18 eV, as in HSE06. The band gap in HSE06 is 2.60 eV, and without phonons nothing is absorbed between the two.", "The transition across r²SCAN's least direct gap, at the zone-boundary point k = (0.5, 0, 0), is allowed: its Kane energy 2|p|²/m is 1.24 eV, as a mean over polarisations.", "Some polarisation reaches 1 per μm at 3.20 eV, and at 3.97 eV all of them do, a spread of 0.77 eV. The first polarisation lies along b and the last nearly perpendicular to the bc plane, 90° apart.", "Up to 10 eV, the mean ε₂, smoothed by 0.1 eV, has peaks of 8.4 at 4.4 eV, 8.7 at 5.7 eV and 7.1 at 7.2 eV.", "Sunlight (AM1.5G) offers 5.0 mA/cm² above the band gap of 2.60 eV, of which a film 500 nm thick on a mirror, with no reflection at its front, absorbs 0.7 by direct transitions. With only the radiative loss of a perfect absorber with that gap, a film's efficiency would be 1.4%. With so indirect a gap a real film also absorbs with a phonon's help, as silicon does, and could be far more efficient.", "If p, d or f levels of Te form a band edge, spin–orbit coupling mixes them, which can shrink the spread between polarisations. The 4f electrons of Dy and Er are held in the core, so every transition from or to them is missing, and the real crystal can absorb light below these onsets.", "Spin–orbit coupling, which is left out, narrows the least direct gap by an estimated 0.09 eV, and may move the onsets by as much.", "The remaining notes are on the crystal's structure and ground state.", "The ground state's band edges weren't searched for again with spin–orbit coupling, so its gap with that may be too wide."]}, "run_times": {"this_property": ["Our DFT code, HSE06 single point with band energies (10 atoms, 50 k-points, bands at 7 k-points): 3.3 min on 16 vCPUs (Intel Xeon).", "Our DFT code, r²SCAN single point with independent-particle optics (10 atoms, 96 k-points, 48-point k-mesh for the optics, 109 bands, k·p interpolation between the k-points): 2.2 min on 4 vCPUs (Intel Xeon).", "Our DFT code, r²SCAN single point with independent-particle optics (10 atoms, 96 k-points, 1 k-point for the optics, 39 empty bands): 34 s on 4 vCPUs (Intel Xeon).", "Together these used 64 vCPU-minutes."]}}